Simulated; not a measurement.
{"formula": "CuAuSe3S", "space_group": "P2_1/m", "property": "relaxed structure and formation energy", "method": {"name": "r²SCAN", "program": "dft", "known_error": "On compounds other than oxides and halides in our tests, it missed measured formation enthalpies by 0.06 eV per atom and volumes by 1.6% on average. Its competing phases and elements may have used any of our builds. Put on one zero, their energies agreed within 0.13 meV per atom in nine of ten, but about one magnetic run in fifty ended in another state."}, "notes": ["A learned potential took the relaxation's first steps, and DFT finished it. No distortion of lower symmetry was looked for, except any that an order of spins or orbitals brings, so the crystal may be unstable against one.", "The values with spin–orbit coupling rest on a further run, with no atom moved. All the others leave it out.", "The hull is built from a list of measured and predicted phases of these elements, in the same method. Most of those were relaxed by a learned potential and then loosely by DFT, which in a few left the potential's cell as it was.", "In our tests the cohesive energies of 22 transition metals missed by 0.4 eV per atom on average, and a compound carries its elements' errors in proportion.", "A label such as Se1 counts that element's sites, in the structure's order.", "The formation energy is relative to fcc Cu, fcc Au, trigonal Se and orthorhombic S₈.", "Our list of phases has no other structure of this formula, so none was compared.", "r²SCAN puts Cu's and Ag's filled d levels too high, so such a compound's gap is typically 0.6 to 1.1 eV too narrow, and can close."], "caution": "Some of these results are doubtful; see the notes after them.", "values": {"formation_energy_eV_per_atom": -0.113, "energy_above_hull_meV_per_atom": 28, "cohesive_energy_eV_per_atom": 3.09, "band_gap_eV": 0.1, "gap_is_direct": false, "least_direct_gap_eV": 0.63, "density_g_per_cm3": 6.75, "volume_Å3_per_atom": 21.72, "magnetic_order": "none", "formation_energy_with_spin_orbit_eV_per_atom": -0.118, "band_gap_with_spin_orbit_eV": 0.12, "least_direct_gap_with_spin_orbit_eV": 0.64, "dimensions_of_bonding": 3, "is_polar": false, "nearest_neighbours_Å": {"Cu–S": 2.28, "Au–S": 2.38, "Se–Se": 2.4}, "neighbours": {"Cu": "1 S at 2.28 Å and 5 Se (1 at 2.44, 2 at 2.47 and 2 at 3.31 Å) [2 more Se at 3.71 Å]", "Au": "2 S at 2.38 Å and 2 Se at 2.49 Å [AuS₂Se₂ square, angles 82 to 98°]", "Se1": "2 Se at 2.40 Å and 1 Cu at 2.44 Å", "Se2": "1 Se at 2.40 Å, 2 Cu at 2.47 and 3.31 Å and 1 Au at 2.49 Å", "S": "1 Cu at 2.28 Å and 2 Au at 2.38 Å"}, "shortest_distances_of_other_pairs_Å": {"Au–Au": 3.7, "Cu–Au": 3.84}, "lowest_mixture_of_other_formulas": [{"formula": "AuSe", "space_group": "C2/m", "share_of_atoms": 0.333, "formation_energy_eV_per_atom": -0.132, "structure_is_from": "the Materials Project"}, {"formula": "CuS", "space_group": "R-3m", "share_of_atoms": 0.333, "formation_energy_eV_per_atom": -0.293, "structure_is_from": "our own calculations"}, {"formula": "Se", "share_of_atoms": 0.333}], "energy_above_that_mixture_meV_per_atom": 28}, "structure": {"cell": {"a": 4.403, "b": 7.392, "c": 8.01, "beta": 91.3}, "sites": [["Cu", "2e", 0.4848, 0.25, 0.3304], ["Au", "2a", 0, 0, 0], ["Se", "2e", 0.5626, 0.25, 0.6335], ["Se", "4f", 0.1092, 0.0027, 0.3067], ["S", "2e", 0.6851, 0.25, 0.07]], "relaxed_in": "r²SCAN", "before_relaxation": {"source": "a calculated one, made by putting other elements into a structure from the Materials Project or the Crystallography Open Database and relaxing it with the learned potential PET-OMat", "space_group": "P2_1/m", "cell": {"a": 4.449, "b": 7.481, "c": 8.042, "beta": 91.39}, "sites": [["Cu", "2e", 0.4916, 0.25, 0.3279], ["Au", "2a", 0, 0, 0], ["Se", "2e", 0.5573, 0.25, 0.6321], ["Se", "4f", 0.1107, 0.0026, 0.3079], ["S", "2e", 0.6925, 0.25, 0.0696]]}}, "notes_on_the_results": {"notes": ["With a gap as narrow as this crystal's, r²SCAN can put the wrong valley lowest, as it does in Ge.", "Through its 5 Se and 1 S, Cu shares edges with 2 Cu and 2 Au, and corners with 2 Au. Through its 2 Se and 2 S, Au shares edges with 2 Cu, and corners with 2 Cu and 2 Au (Au–S–Au 102°).", "The CuS in the mixture lies 8 meV per atom below a measured form, which is in space group P6_3/mmc (COD 9009723).", "No moments survive from a start with parallel spins.", "The band gap is indirect, from a point near k = (0.46, 0, 0.35) to Γ. The least direct gap lies at a point near k = (0, 0.11, 0). Here k is in the reciprocal axes of the conventional cell."]}, "run_times": {"relaxation_and_ground_state": ["The learned potential PET-MAD, first guess at the structure, which DFT may not use (12 atoms): 10 s on 4 vCPUs (Intel Xeon).", "r²SCAN single point, 5 runs (12 atoms): from 11 s (54 k-points, light settings) to 32 s (160 k-points) on 4 vCPUs (AMD EPYC), summing to 98 s.", "r²SCAN single point (12 atoms, 192 k-points): 13 s on 16 vCPUs (AMD EPYC).", "r²SCAN relaxation (12 atoms, 72 k-points, 7 steps): 17 s on 16 vCPUs (AMD EPYC).", "r²SCAN single point with band energies (12 atoms, 90 k-points, bands at 158 k-points): 19 s on 16 vCPUs (AMD EPYC).", "r²SCAN single point with band energies, 3 runs (12 atoms, 90 k-points): from 22 s (bands at 10 k-points) to 24 s (bands at 30 k-points) on 4 vCPUs (AMD EPYC), summing to 69 s.", "r²SCAN+SOC single point with band energies (12 atoms, 54 k-points, bands at 16 k-points): 21 s on 16 vCPUs (AMD EPYC).", "Together these used 30 vCPU-minutes."]}}